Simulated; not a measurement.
{"formula": "Y2MnFe2", "space_group": "Pmmn", "property": "Bader charges", "method": {"name": "r²SCAN, with Bader's analysis of the density", "program": "our DFT code", "known_error": "In our tests on over 100 crystals, our DFT code's and VASP's mean charges of an element differed by 0.01 e in the median, and by about 0.3 e at most, in perchlorates, where our DFT code's match a calculation with all the electrons."}, "notes": ["A Bader charge is not an oxidation state: in a salt it's usually smaller, and in an alloy it also counts how the atoms share the space.", "Our own script averages the atoms' charges, and gives any maximum of the density on a bond between two like atoms of a non-metal or metalloid to those atoms.", "Electrons between the atoms, as in an electride, count as an atom's unless the density has a maximum there.", "The remaining notes are on the crystal's structure and ground state.", "r²SCAN puts the magnetic metals Cr, Fe and Co too low in energy beside many of their compounds, so one that has been made can seem unstable, most of all where that element is among its competing phases.", "r²SCAN can give a metal moments that are too large, or that the real one lacks, and can choose the wrong order."], "values": {"mean_charges_e": {"Y": 1.43, "Mn": -0.54, "Fe": -1.16}, "mean_basin_volumes_Å3": {"Y": 17.2, "Mn": 20.8, "Fe": 22.1}}, "structure": {"origin_choice": 2, "cell": {"a": 5.284, "b": 8.816, "c": 4.264}, "sites": [["Y", "4e", 0.25, 0.5527, 0.2304], ["Mn", "2a", 0.25, 0.25, 0.7772], ["Fe", "4f", 0.5057, 0.25, 0.2665]], "relaxed_in": "r²SCAN", "starting_structure": "a calculated one from the Alexandria database"}, "ground_state": {"method": "r²SCAN", "program": "our DFT code", "energy_above_hull_meV_per_atom": 126, "magnetic_order": "antiferromagnetic"}, "notes_on_the_results": {"notes": ["The remaining notes are on the crystal's structure and ground state.", "The crystal's relaxation began in space group Immm with 5 atoms in the primitive cell, and didn't keep that symmetry."]}, "run_times": {"this_property": ["Our DFT code, r²SCAN single point with Bader charges (20 atoms, 216 k-points, spin-polarised): 67 s on 16 vCPUs (AMD EPYC)."]}}